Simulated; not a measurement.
{"formula": "Sr4ZnIn3", "space_group": "P4/mmm", "property": "plasma frequency and Fermi velocity", "method": {"name": "r²SCAN", "program": "The DFT code and BoltzTraP2 26.3.1", "known_error": "In our tests on 28 metals, its plasma frequencies missed the measured ones by 13% in the median and were mostly too high, most of all in the magnets Fe and FeSn, at 1.7 and 2.6 times the measured."}, "notes": ["BoltzTraP2 interpolated the bands from 207 irreducible k-points. The sums over the Fermi surface are at 300 K, without spin–orbit coupling. The plasma frequency is Drude's, unscreened. All electrons are taken to have one mean free path λ, which isn't calculated. Correlations that make electrons heavier are left out."], "structure": {"cell": {"a": 4.012, "c": 16.161}, "sites": [["Sr", "2g", 0, 0, 0.1174], ["Sr", "2g", 0, 0, 0.3737], ["Zn", "1c", 0.5, 0.5, 0], ["In", "1d", 0.5, 0.5, 0.5], ["In", "2h", 0.5, 0.5, 0.2469]], "relaxed_in": "r²SCAN", "starting_structure": "a calculated one from the Alexandria database"}, "values": {"plasma_frequency_eV": 4.81, "rms_fermi_velocity_1e5_m_per_s": 7.35, "resistivity_times_mean_free_path_1e-16_ohm_m2": 16.6, "lowest_plasma_frequency_eV": 3.97, "highest_plasma_frequency_eV": 5.18, "resistivity_times_mean_free_path_along_best_axis_1e-16_ohm_m2": 14.2, "resistivity_times_mean_free_path_along_worst_axis_1e-16_ohm_m2": 24.7}, "ground_state": {"method": "r²SCAN", "program": "dft", "energy_above_hull_meV_per_atom": 34, "magnetic_order": "none"}, "notes_on_the_results": {"notes": ["The plasma frequency is 5.18 eV in the ab plane and 3.97 along c, with a root mean square of 4.81. On their own k-mesh, these sums have 0.53 states per eV and atom at the Fermi level.", "The resistivity times λ is 14.2 × 10⁻¹⁶ Ω m² in the ab plane and 24.7 along c, with a harmonic mean of 16.6."]}, "run_times": {"this_property": ["r²SCAN single point with band energies (8 atoms, 196 k-points, bands at 40 k-points): 16 s on 4 vCPUs (AMD EPYC).", "r²SCAN single point with band energies, 4 runs (8 atoms, 196 k-points): from 10 s (bands at 90 k-points) to 18 s (bands at 320 k-points) on 16 vCPUs (AMD EPYC), summing to 52 s.", "BoltzTraP2, band interpolation and Boltzmann transport, 3 runs (8 atoms, 9 bands): from 12 s (207 irreducible k-points) to 15 s (90 irreducible k-points) on 4 vCPUs (AMD EPYC), summing to 41 s.", "Together these used 18 vCPU-minutes."]}}